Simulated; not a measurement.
{"formula": "ScZrV2O6", "space_group": "P1", "property": "magnetic ordering temperature, exchange couplings and magnons", "method": {"name": "r²SCAN+U (U = 1 eV on V) fit to collinear orders' energies, with a classical Monte Carlo", "program": "The DFT code and UppASD 6.0.2", "known_error": "On oxides and fluorides with a U it was mostly too low, and came within a quarter of the measured ordering temperature for 7 of 9 in our first test but only 1 of 11 in a second, where it gave 0.1 to 2 times the measured one, and it was far too high for a ferromagnetic iodide."}, "notes": ["These values belong to the calculated collinear order, which may well not be the real one, and another order would have others.", "The couplings are from the energies of collinear orders, with the relaxed crystal held. 40 runs were made, in cells of up to 40 atoms. The k-meshes have 45 to 90 points.", "The model leaves out anisotropy, which can hold a collinear order against a small gain.", "The Curie–Weiss temperature is much rougher than an ordering temperature, and can have the wrong sign where couplings compete.", "A coupling's neighbours are the number of such pairs that an atom of its first site has, on average.", "With a U the couplings and magnons may still be too strong. Classical spins order too low, which can hide that in the temperature.", "An element's sites are numbered as they come in the structure.", "The remaining notes are on the crystal's structure and ground state.", "In our tests on oxides, the gap in r²SCAN with a U missed measured ones by 0.5 eV on average, and was about as often too wide as too narrow.", "r²SCAN+U can choose the wrong magnetic order, or give one to a crystal that really has none.", "With a U, an order of the d orbitals can distort a crystal far more than it really does."], "caution": "Some of these results are doubtful; see the notes after them.", "structure": {"cell": {"a": 5.232, "b": 5.249, "c": 5.595, "alpha": 117.37, "beta": 90.07, "gamma": 119.6}, "sites": [["Sc", "1a", 0, 0, 0], ["Zr", "1a", 0.5035, 0.9995, 0.5025], ["V", "1a", 0.2998, 0.5914, 0.8908], ["V", "1a", 0.7981, 0.5865, 0.3855], ["O", "1a", 0.0971, 0.7743, 0.1735], ["O", "1a", 0.1957, 0.7675, 0.6839], ["O", "1a", 0.3942, 0.4868, 0.1753], ["O", "1a", 0.5782, 0.4821, 0.6854], ["O", "1a", 0.6903, 0.0815, 0.181], ["O", "1a", 0.9031, 0.0932, 0.6814]], "relaxed_in": "r²SCAN+U (U = 1 eV on V)", "starting_structure": "a calculated one from the Alexandria database"}, "values": {"neel_temperature_K": null, "mean_field_temperature_K": null, "curie_weiss_temperature_K": -3.5, "model_keeps_the_order": false, "magnon_bandwidth_meV": null, "mean_spins_with_what_they_induce_μB": {"V2": 3.0, "V1": 2.0}, "chief_couplings": [{"pair": "V2–V1", "distance_Å": 3.82, "neighbours": 1, "spins": "parallel", "J_meV": 17.1}, {"pair": "V2–V1", "distance_Å": 3.82, "neighbours": 1, "spins": "opposed", "J_meV": -0.6}, {"pair": "V2–V1", "distance_Å": 3.84, "neighbours": 1, "spins": "parallel", "J_meV": 11.7}, {"pair": "V2–V1", "distance_Å": 3.84, "neighbours": 1, "spins": "opposed", "J_meV": -7.3}, {"pair": "V2–V1", "distance_Å": 3.87, "neighbours": 1, "spins": "opposed", "J_meV": -3.0}, {"pair": "V2–V1", "distance_Å": 3.91, "neighbours": 1, "spins": "parallel", "J_meV": -5.3}, {"pair": "V2–V1", "distance_Å": 6.49, "neighbours": 1, "spins": "parallel", "J_meV": -0.46}, {"pair": "V2–V1", "distance_Å": 6.49, "neighbours": 1, "spins": "opposed", "J_meV": 0.41}, {"pair": "V2–V2", "distance_Å": 5.23, "neighbours": 2, "spins": "opposed", "J_meV": -1.2}, {"pair": "V2–V2", "distance_Å": 5.27, "neighbours": 2, "spins": "opposed", "J_meV": -0.6}, {"pair": "V2–V2", "distance_Å": 5.6, "neighbours": 2, "spins": "parallel", "J_meV": -2.0}, {"pair": "V2–V2", "distance_Å": 5.66, "neighbours": 2, "spins": "opposed", "J_meV": -2.5}, {"pair": "V2–V2", "distance_Å": 7.66, "neighbours": 2, "spins": "opposed", "J_meV": -2.8}]}, "ground_state": {"method": "r²SCAN+U", "program": "dft", "energy_above_hull_meV_per_atom": 38, "magnetic_order": "antiferromagnetic"}, "notes_on_the_results": {"notes": ["They are fitted to E = −Σ J e·e over pairs of unit vectors, so a positive J favours parallel spins. There are 24 couplings, out to 7.7 Å, which take in those of longer bonds. Of the couplings, 11 are too small to tell from none, and taken as none. The fit has no separate term for 6 bonds within that reach, the shortest at 6.49 Å, so their couplings are either missing or taken in by others. The fit misses the energies by 0.40 meV per spin, where those energies span 40 meV per spin. So large a misfit could hide weak couplings that matter, so the results are rough.", "All of one atom's couplings add up to: V2 +43.6, V1 +33.5 meV. In such a sum each counts as positive where it favours this order. In the model, parallel spins lie 18 meV per spin above this order, with the structure held.", "Cooled in UppASD, the model ends in a spiral or canted state, 0.86 meV per spin below this order. That gain is 4.3% of the cooled state's energy. In that state the V2–V1 pairs at 3.87 Å that are opposed in this order have a mean cosine of −0.21, and the V2–V1 pairs at 3.91 Å that are parallel in this order have a mean cosine of −0.41.", "In a classical Monte Carlo (UppASD) the cooled state orders at 77 K, against 156 K in mean field. Since that state isn't the collinear order that was calculated, neither of its temperatures is given as a value.", "With the same couplings, quantum spins that all had one S would have mean-field and Curie–Weiss temperatures (S + 1)/S times as large as these classical ones. But the model's moments differ in size, and if the real spins do too, no such factor holds.", "The remaining notes are on the crystal's structure and ground state.", "The crystal's relaxation began in space group R3 with 10 atoms in the primitive cell, and didn't keep that symmetry.", "Against the structure on which the magnetic orders were first compared, the lowest one's relaxation strains the crystal by up to 1.0%."]}, "run_times": {"this_property": ["r²SCAN+U single point, 40 runs (spin-polarised): from 23 s (20 atoms, 90 k-points) to 5.6 min (40 atoms, 45 k-points) on 16 vCPUs, summing to 53 min.", "UppASD, classical Heisenberg Monte Carlo temperature scan with the model's ground state (4 spins and 26 couplings per cell, supercells of some thousands of spins): 24 s on 16 vCPUs (Intel Xeon).", "Together these used 14 vCPU-hours."]}}